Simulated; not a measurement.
{"formula": "CsPmTiSe4", "space_group": "P2_1/m", "property": "refractive index and optical absorption", "method": {"name": "r²SCAN+rVV10 by independent particles, moved to HSE06's gap, without excitons, local fields, phonons or spin–orbit coupling", "program": "our DFT code", "known_error": "We have no test with 4f electrons held in the core, and in our tests on 54 other crystals with direct gaps over 1.2 eV, it missed the refractive index measured below the gap by 3% on average."}, "notes": ["The 4f electrons of Pm are held in the core, so every transition from or to them is missing, and the real crystal can absorb light below these onsets.", "The onsets share the error of HSE06's gap. In our tests on six semiconductors with 4f electrons in the core, HSE06's gap was narrower than the measured one, mostly an edge of absorption, by 0.35 eV on average and by up to 0.6.", "Coordinates of k are in the reciprocal axes of the conventional cell.", "The remaining notes are on the crystal's structure and ground state.", "Pm is calculated as trivalent, with its 4f electrons held in the core, so their moment and levels are left out. Its PAW file is pslibrary's, regenerated with an added f projector that was set by agreement with VASP.", "The gap in r²SCAN+rVV10 is typically 20 to 30% too narrow, by our tests."], "structure": {"cell": {"a": 6.85, "b": 7.024, "c": 9.775, "beta": 109.44}, "sites": [["Cs", "2e", 0.2384, 0.25, 0.4401], ["Pm", "2e", 0.2796, 0.25, 0.9552], ["Ti", "2e", 0.7178, 0.25, 0.8303], ["Se", "2e", 0.921, 0.25, 0.6775], ["Se", "2e", 0.9312, 0.25, 0.0732], ["Se", "4f", 0.4789, 0.5085, 0.794]], "relaxed_in": "r²SCAN+rVV10", "starting_structure": "a calculated one from the Alexandria database"}, "values": {"refractive_index_at_long_wavelengths": 2.42, "electronic_permittivity": 5.85, "refractive_index_at_589_nm": 2.66, "refractive_index_at_589_nm_by_polarisation": {"perpendicular to the ab plane": 2.54, "along b": 2.7, "along a": 2.73}, "birefringence_at_long_wavelengths": 0.127, "birefringence_at_589_nm": 0.195, "abbe_number": null, "onset_of_direct_absorption_at_1_per_μm_eV": 2.66, "onset_above_band_gap_eV": 0.13, "onset_of_direct_absorption_at_10_per_μm_eV": 2.89, "direct_absorption_at_589_nm_per_μm": 0, "efficiency_of_an_ideal_solar_cell_0.5_μm_thick_by_direct_absorption_percent": 9.4}, "ground_state": {"method": "r²SCAN+rVV10", "program": "our DFT code", "energy_above_hull_meV_per_atom": 17, "magnetic_order_without_4f_moments": "none"}, "notes_on_the_results": {"notes": ["Every transition is moved up by 0.54 eV, which makes the least direct gap 2.57 eV, as in HSE06. The band gap in HSE06 is 2.53 eV, and without phonons nothing is absorbed between the two.", "The transition across r²SCAN+rVV10's least direct gap, at a point near k = (0.32, 0, 0.03), is forbidden or nearly so: its Kane energy 2|p|²/m is under 0.01 eV. The first transition at that point whose mean Kane energy is 1 eV or more lies 0.20 eV higher.", "Some polarisation reaches 1 per μm at 2.61 eV, and at 3.05 eV all of them do, a spread of 0.43 eV. The first polarisation lies along b and the last at 43° from c, 90° apart.", "Up to 10 eV, the mean ε₂, smoothed by 0.1 eV, has peaks of 7.3 at 3.7 eV, 7.7 at 4.2 eV, 5.8 at 5.4 eV and 6.0 at 6.3 eV.", "The mean index rises by 0.2954 from 656 to 486 nm, for an Abbe number of 5.6, which doesn't count, since the crystal absorbs at or near those wavelengths.", "Sunlight (AM1.5G) offers 5.8 mA/cm² above the band gap of 2.53 eV, of which a film 500 nm thick on a mirror, with no reflection at its front, absorbs 4.6. With only the radiative loss of a perfect absorber with that gap, a film's efficiency would be 9.4%."]}, "run_times": {"this_property": ["Our DFT code, HSE06 single point with band energies (14 atoms, 24 k-points, bands at 7 k-points): 5.1 min on 16 vCPUs (Intel Xeon).", "Our DFT code, r²SCAN+rVV10 single point with independent-particle optics (14 atoms, 36 k-points, 193 bands, k·p interpolation between the k-points): 3.4 min on 4 vCPUs (Intel Xeon).", "Our DFT code, r²SCAN+rVV10 single point with independent-particle optics (14 atoms, 36 k-points, 1 k-point for the optics, 48 empty bands): 94 s on 4 vCPUs (Intel Xeon).", "Together these used 1.7 vCPU-hours."]}}